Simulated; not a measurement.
{"formula": "Na2Sr6Rh", "space_group": "Fm-3m", "property": "electric field gradients and quadrupole couplings", "method": {"name": "r²SCAN", "program": "dft", "known_error": "In our tests on 74 crystals, none a known magnet or with a U, 83 quadrupole couplings lay typically 10% from the measured ones, but small ones can be far off, and in four salts with nearly degenerate d orbitals Fe's Mössbauer splittings were mostly 1.6 to 3 times too large."}, "notes": ["The gradients are for atoms at rest. Vzz is the tensor's principal value of largest size. A coupling is the size of eQVzz/h, for the isotope's tabulated quadrupole moment Q (Stone, IAEA, INDC(NDS)-0833, 2021).", "The gradients are those of the magnetic state, whose order, uneven filling of the orbitals or slight distortion can give a site a gradient or an asymmetry that the structure's symmetry forbids. Where it makes a site's atoms differ, the largest is given. An NQR line leaves out the hyperfine field of that order, which would split it.", "The remaining notes are on the crystal's structure and ground state.", "r²SCAN can give a metal moments that are too large, or that the real one lacks, and can choose the wrong order."], "caution": "The crystal's structure or ground state is in some doubt; see the notes after the results.", "values": {"sites": {"Na": {"Vzz_1e21_V_per_m2": 0.0}, "Sr": {"Vzz_1e21_V_per_m2": -3.76, "asymmetry": 0.0, "Vzz_axis": "along ⟨100⟩ (towards a neighbouring Rh)", "isotope": "87Sr", "quadrupole_coupling_size_MHz": 27.7, "highest_NQR_line_MHz": 4.62}, "Rh": {"Vzz_1e21_V_per_m2": 0.0}}}, "structure": {"cell": {"a": 11.943}, "sites": [["Na", "8c", 0.25, 0.25, 0.25], ["Sr", "24e", 0.2434, 0, 0], ["Rh", "4a", 0, 0, 0]], "relaxed_in": "r²SCAN", "starting_structure": "a calculated one from the Alexandria database"}, "ground_state": {"method": "r²SCAN", "program": "dft", "energy_above_hull_meV_per_atom": 10, "magnetic_order": "ferromagnetic", "kind_of_order_is_decided_in_this_method": false}, "notes_on_the_results": {"notes": ["Among the atoms of Sr, Vzz lies along 3 different directions.", "The remaining notes are on the crystal's structure and ground state.", "The magnetic order is undecided, since no order with opposed spins was tried."]}, "run_times": {"this_property": ["r²SCAN single point with electric field gradients, 2 runs (9 atoms, spin-polarised): 32 s (432 k-points) and 1.8 min (1,024 k-points) on 16 vCPUs (Intel Xeon)."]}}